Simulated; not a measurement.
{"formula": "C12H6Li2O4", "space_group": "P2_1/c", "property": "point defect", "of": {"defect": "Cl on O's site", "site": ["O", "4e", 0.0776, 0.0351, 0.6913]}, "method": {"name": "DD-RSH-CAM supercell at one k-point, with the atoms held where r²SCAN+rVV10 left them after a search in PBEsol, and corrected for its size", "program": "VASP 6.6.1, with our DFT code for the band gap and the permittivities, and pydefect 0.10.1 for the correction", "known_error": "Seventeen donors' levels were 0.19 eV from measured ones on average, but the six deeper than 0.1 eV were 0.4 off and the worst 1.7."}, "notes": ["Only the nearest neighbours are listed, so longer bonds may be left out.", "In our tests on nine oxides of Zn, Cd or main-group metals, DD-RSH-CAM's gap was always wider than the measured one, by 0.7 eV on average. So this gap may be too wide, and levels may lie nearer one edge or both than is given.", "The remaining notes are on the crystal's structure and ground state.", "The gap in r²SCAN+rVV10 is typically 20 to 30% too narrow, by our tests."], "caution": "Some of these results are doubtful; see the notes after them.", "structure": {"cell": {"a": 10.192, "b": 5.347, "c": 8.355, "beta": 100.76}, "sites": [["Li", "4e", 0.014, 0.1144, 0.147], ["H", "4e", 0.2732, 0.1774, 0.208], ["H", "4e", 0.2979, 0.6449, 0.4416], ["H", "4e", 0.497, 0.0545, 0.1673], ["C", "4e", 0.1401, 0.611, 0.1127], ["C", "4e", 0.2713, 0.5258, 0.0759], ["C", "4e", 0.3281, 0.2032, 0.6391], ["C", "4e", 0.3415, 0.6792, 0.9892], ["C", "4e", 0.4533, 0.2288, 0.1177], ["C", "4e", 0.4711, 0.6146, 0.9668], ["O", "4e", 0.0776, 0.0351, 0.6913], ["O", "4e", 0.1005, 0.6716, 0.5683]], "relaxed_in": "r²SCAN+rVV10", "starting_structure": "a measured one from the Crystallography Open Database"}, "values": {"host_band_gap_eV": 4.49, "stable_charges": [1, 0], "further_charges_may_be_stable": true, "transition_levels": [{"charges": "+1/0", "above_valence_band_eV": 2.57, "below_conduction_band_eV": 1.92}]}, "ground_state": {"method": "r²SCAN+rVV10", "program": "our DFT code", "energy_above_hull_meV_per_atom": 140, "magnetic_order": "none"}, "notes_on_the_results": {"notes": ["Charges from +1 to −1 were calculated, in a supercell of 96 atoms whose images lie 9.9 Å apart. There, at one mean-value k-point, away from Γ, VASP relaxed ten defect structures with PBEsol, and then, with r²SCAN+rVV10, the best at each charge that the defect held. A relaxation stops, often at its first step in the second functional, once it is predicted to gain under 4 meV more in the first or 8 meV in the second, and that gain is counted. One that runs out of steps may have up to 50 meV left. The size correction (after Kumagai and Oba) uses a static permittivity of 3.3 to 5.7 by axis. Of two sites it is on the one that is lowest at a charge of +1, by 0.13 eV in PBEsol. Its other charges were started only there, and on another site its levels may differ.", "VASP then ran DD-RSH-CAM on three of the defect's structures and on the perfect cell, with the atoms held. Those are the states that were stable in r²SCAN or might become so, and the hybrid hasn't tested any other charge. The valence-band top is the perfect cell's highest level, moved by r²SCAN's step from its k-point to the true top, and the gap of 4.5 eV is DD-RSH-CAM's by our DFT code. DD-RSH-CAM's share of exact exchange falls from 100% at short range to 31% at long range, which is the inverse of the crystal's electronic permittivity, and is half way between at 0.4 Å.", "A charge of −1 isn't counted, since its last carriers may belong to the host, and stay near the defect only in so small a cell. But it may be a real state of the defect.", "As the Fermi level rises through the gap, the defect's charge seems to go from +1 to 0, then −1. (+1/0) lies 2.57 eV above the valence-band top and 1.92 eV below the conduction-band bottom. (0/−1) isn't settled, and came out 4.45 eV above the valence-band top and 0.04 eV below the conduction-band bottom.", "Counting from the valence-band top, the study from r²SCAN+rVV10's energies, in HSE06's gap of 3.3 eV, has (+1/0) at 1.77 eV. That puts (+1/0) 1.49 eV below HSE06's conduction-band bottom.", "At a charge of +1, it has 1 C at 1.78 Å, where O had 1 C at 1.27 Å, and lies 0.4 Å off the site. At a charge of 0, with one unpaired electron and 51% of the atoms' spin on three C and one O, it has 1 C at 1.82 Å, where O had 1 C at 1.27 Å, and lies 0.4 Å off the site. At a charge of −1, it has 1 C at 1.83 Å, where O had 1 C at 1.27 Å, and lies 0.4 Å off the site.", "At a charge of −1, DD-RSH-CAM leaves a force of 1.6 eV/Å, net of any in the perfect cell, on an atom, so that state might gain up to some tenths of an eV by relaxing.", "At a charge of −1 the extra electrons spread widely from each of the search's usual starting structures that settled in PBEsol, whose conduction band lies too low. A DX centre isn't ruled out.", "The remaining notes are on the crystal's structure and ground state.", "Its volume ends 5% smaller than in the measured structure from which it began."]}, "run_times": {"this_property": ["Our DFT code, r²SCAN DFPT permittivity and Born charges with their ground state (48 atoms, 36 k-points, further k-points of its own for the field's response): 30 s on 16 vCPUs (AMD EPYC).", "Our DFT code, RPA@r²SCAN dielectric matrix at one q-point with its ground state (48 atoms, 2 k-points, 1,866 empty bands, 150 eV screening cutoff): 63 s on 16 vCPUs (AMD EPYC).", "Our DFT code, DD-RSH-CAM single point (48 atoms, 30 k-points): 5.4 min on 16 vCPUs (Intel Xeon).", "Our DFT code, DD-RSH-CAM's screened stand-in single point with band energies (48 atoms, 30 k-points, bands at 3 k-points): 3.3 min on 16 vCPUs (AMD EPYC).", "Our DFT code, r²SCAN single point, 2 runs (48 atoms): 7 s (24 k-points) and 11 s (96 k-points) on 16 vCPUs (AMD EPYC).", "Our DFT code, r²SCAN single point with band energies, 3 runs (48 atoms, 24 k-points): from 14 s (bands at 48 k-points) to 15 s (bands at 74 k-points) on 16 vCPUs (AMD EPYC), summing to 43 s.", "Our DFT code, HSE06 single point with band energies (48 atoms, 30 k-points, bands at 3 k-points): 6.1 min on 16 vCPUs (Intel Xeon).", "Our DFT code, r²SCAN single point with band energies (48 atoms, 50 k-points, bands at 4 k-points): 14 s on 16 vCPUs (Intel Xeon).", "Our DFT code, r²SCAN DFPT Γ-point phonons, permittivity and Born charges with their ground state (48 atoms, 36 k-points, further k-points of its own for the field's response): 3.9 min on 16 vCPUs (Intel Xeon).", "pydefect, finite-size charge corrections, 12 runs: 2 to 4 s each on 4 vCPUs, summing to 37 s.", "Its runs, timed or not, include those on the perfect crystal, and the semilocal search for the defect's structures."]}}